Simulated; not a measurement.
{"formula": "InTaF6", "space_group": "Fm-3m", "property": "electric field gradients and quadrupole couplings", "method": {"name": "r²SCAN", "program": "dft", "known_error": "In our tests on 74 crystals, 83 quadrupole couplings of various elements lay typically 10% from the measured ones, and within 25% four times in five, though small ones can be far off."}, "notes": ["The gradients are for atoms at rest. Vzz is the tensor's principal value of largest size.", "Spin–orbit coupling is left out, which can move the gradients at and beside In and Ta. In our tests it moved some heavy elements' by next to nothing, and Bi's in Bi₂Se₃ by over half.", "The remaining notes are on the crystal's structure and ground state.", "The gap of a halide in r²SCAN is typically 25 to 35% too narrow, by our tests.", "With spin–orbit coupling a gap in r²SCAN is usually too narrow, so it needn't be nearer the real one than the gap without."], "structure": {"cell": {"a": 9.369}, "sites": [["In", "4a", 0, 0, 0], ["Ta", "4b", 0.5, 0.5, 0.5], ["F", "24e", 0.2964, 0, 0]], "relaxed_in": "r²SCAN", "starting_structure": "a calculated one, made by putting other elements into a structure from the Materials Project or the Crystallography Open Database and relaxing it with the learned potential PET-OMat"}, "values": {"sites": {"In": {"Vzz_1e21_V_per_m2": 0.0}, "Ta": {"Vzz_1e21_V_per_m2": 0.0}, "F": {"Vzz_1e21_V_per_m2": 4.86, "asymmetry": 0.0, "Vzz_axis": "along ⟨100⟩ (towards a neighbouring Ta)"}}}, "ground_state": {"method": "r²SCAN", "program": "dft", "energy_above_hull_meV_per_atom": 27, "magnetic_order": "none"}, "notes_on_the_results": {"notes": ["Among the atoms of F, Vzz lies along 3 different directions.", "By Löwdin's projections, F's p orbital along the axis of Vzz holds 1.80 electrons, and the two across it 1.87 each on average. These counts move charge from anions to cations, so they compare only between sites with like neighbours, and to about 0.03 electron. In our tests an imbalance of under 0.2 electron followed the gradient poorly.", "The remaining notes are on the crystal's structure and ground state.", "The crystal lies 27 meV per atom above another structure of this formula, one built by analogy with a form of InTaCl₆, in space group P1."]}, "run_times": {"this_property": ["r²SCAN single point with electric field gradients (8 atoms, 6×6×6 k-mesh): 5 s on 4 vCPUs (AMD EPYC).", "r²SCAN single point (8 atoms, 6×6×6 k-mesh): 7 s on 4 vCPUs (AMD EPYC).", "Together these used 48 vCPU-seconds."]}}